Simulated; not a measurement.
{"formula": "SrSiO3", "space_group": "P-1", "property": "point defect", "of": {"defect": "N on O's site", "site": ["O", "2i", 0.4403, 0.6866, 0.8612]}, "method": {"name": "HSE06 supercell at one k-point, with the atoms held where r²SCAN left them after a search in PBEsol, and corrected for its size", "program": "VASP 6.6.1, with our DFT code for the band gap and the permittivities, and pydefect 0.10.1 for the correction", "known_error": "Only two deep acceptors' levels were checked, which were 0.06 and 0.13 eV deeper than measured."}, "notes": ["Only the nearest neighbours are listed, so longer bonds may be left out.", "The remaining notes are on the crystal's structure and ground state.", "A real form can lie above another if it is made at high pressure or temperature. DFT can also misrank two forms, as r²SCAN puts rutile above anatase, and hcp Co above bcc.", "The gap in r²SCAN is typically 20 to 30% too narrow, by our tests."], "caution": "Some of these results are doubtful; see the notes after them.", "structure": {"cell": {"a": 6.944, "b": 6.957, "c": 9.705, "alpha": 69.54, "beta": 83.24, "gamma": 75.49}, "sites": [["Sr", "2i", 0.0789, 0.4124, 0.3373], ["Sr", "2i", 0.2402, 0.251, 0.9976], ["Sr", "2i", 0.4127, 0.7704, 0.349], ["Si", "2i", 0.0445, 0.0179, 0.7044], ["Si", "2i", 0.2691, 0.7698, 0.9786], ["Si", "2i", 0.3849, 0.6636, 0.7071], ["O", "2i", 0.0318, 0.7413, 0.3943], ["O", "2i", 0.1335, 0.6034, 0.0554], ["O", "2i", 0.1363, 0.1009, 0.2611], ["O", "2i", 0.1373, 0.9937, 0.862], ["O", "2i", 0.2342, 0.8939, 0.622], ["O", "2i", 0.2731, 0.4756, 0.7377], ["O", "2i", 0.3822, 0.8371, 0.0824], ["O", "2i", 0.4254, 0.3718, 0.4004], ["O", "2i", 0.4403, 0.6866, 0.8612]], "relaxed_in": "r²SCAN", "starting_structure": "a calculated one from the Materials Project"}, "values": {"host_band_gap_eV": 6.19, "stable_charges": [1, 0, -1], "transition_levels": [{"charges": "+1/0", "above_valence_band_eV": 0.5, "below_conduction_band_eV": 5.69}, {"charges": "0/-1", "above_valence_band_eV": 2.46, "below_conduction_band_eV": 3.73}]}, "ground_state": {"method": "r²SCAN", "program": "our DFT code", "energy_above_hull_meV_per_atom": 16, "magnetic_order": "none"}, "notes_on_the_results": {"notes": ["Charges from +1 to −1 were calculated, in a supercell of 90 atoms whose images lie 11.0 Å apart. There, at one mean-value k-point, away from Γ, VASP relaxed eleven defect structures with PBEsol, and then, with r²SCAN, the best at each charge that the defect held. A relaxation stops, often at its first step in the second functional, once it is predicted to gain under 4 meV more in the first or 8 meV in the second, and that gain is counted. One that runs out of steps may have up to 50 meV left. The size correction (after Kumagai and Oba) uses a static permittivity of 7.7 to 8.3 by axis. Of three sites it is on the one that is lowest at a charge of −1, by 0.95 and 1.19 eV in PBEsol. Its other charges were started only there, and on another site its levels may differ. Of the nine sites that O has, only three were calculated.", "VASP then ran HSE06 on three of the defect's structures and on the perfect cell, with the atoms held. Those are the states that were stable in r²SCAN or might become so, and the hybrid hasn't tested any other charge. The valence-band top is the perfect cell's highest level, moved by r²SCAN's step from its k-point to the true top, and the gap of 6.2 eV is HSE06's by our DFT code.", "As the Fermi level rises through the gap, the defect's charge goes from +1 to 0, then −1. (+1/0) lies 0.50 eV above the valence-band top and 5.69 eV below the conduction-band bottom. (0/−1) lies 2.46 eV above the valence-band top and 3.73 eV below the conduction-band bottom.", "Counting from the valence-band top, the study from r²SCAN's energies, in the same gap, has (+1/0) at 0.34 eV; (0/−1) at 2.50 eV.", "At a charge of −1, it has 2 Si at 1.68 Å, where O had 2 Si at 1.66 to 1.69 Å. At a charge of 0, with one unpaired electron and 79% of the atoms' spin on one N, it has 2 Si at 1.75 Å, where O had 2 Si at 1.66 to 1.69 Å. At a charge of +1, it has 1 O at 1.61 Å and 2 Si at 1.75 to 1.79 Å, where O had 2 Si at 1.66 to 1.69 Å, and lies 0.6 Å off the site.", "In the study in r²SCAN, the last hole at a charge of +1 is bound hardly more deeply, if at all, than one that traps itself in the perfect crystal, which gains 0.95 eV with its self-interaction avoided. So it may belong or pass to the host, and that charge may not be stable. HSE06 often makes so wide a gap too narrow, by a few tenths of an eV or, in the widest, by over 2 eV, so levels may lie further from one edge or both than is given, and one just inside the true gap may be missed.", "The remaining notes are on the crystal's structure and ground state.", "The crystal lies 16 meV per atom above another structure of this formula, a measured one (COD 2006166) in space group C2/c."]}, "run_times": {"this_property": ["Our DFT code, r²SCAN single point (30 atoms, 24 k-points): 8 s on 16 vCPUs (AMD EPYC).", "Our DFT code, HSE06 single point with band energies (30 atoms, 18 k-points, bands at 3 k-points): 2.3 min on 16 vCPUs (AMD EPYC).", "Our DFT code, r²SCAN single point with band energies (30 atoms, 60 k-points, bands at 4 k-points): 12 s on 16 vCPUs (AMD EPYC).", "Our DFT code, r²SCAN DFPT Γ-point phonons, permittivity and Born charges with their ground state (30 atoms, 24 k-points, further k-points of its own for the field's response): 94 s on 16 vCPUs (AMD EPYC).", "pydefect, finite-size charge corrections, 12 runs: 2 to 3 s each on 4 vCPUs (AMD EPYC), summing to 27 s.", "Its runs, timed or not, include those on the perfect crystal, and the semilocal search for the defect's structures."]}}